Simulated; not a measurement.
{"formula": "FeS2", "space_group": "Pa-3", "property": "a U for most anions' p and metals' d shells, and the gap", "method": {"name": "ACBN0, starting from the crystal as relaxed in r²SCAN", "program": "Octopus 16.4; Quantum ESPRESSO 7.5", "run_in": "PBEsol+U by ACBN0", "as_run": ["Octopus calculated a U, less its J, for each shell below, from its own orbitals and occupations by ACBN0, self-consistently in PBEsol, without spin or spin–orbit coupling and with no atom moved."], "by_quantity": ["band gap: PBEsol with ACBN0's U's"], "in_general": "ACBN0 gives most anions' p shells and most metals' filled or filling d shells a U, from their Hartree–Fock energy, self-consistently in PBEsol without spin–orbit coupling. Its orbitals aren't orthogonalised, which can change gaps by 1 eV. A magnet starts from its ground state's order, and its orbitals' states aren't searched. On 67 crystals, four magnetic, our tests missed measured gaps by 0.5 eV on average, and by up to 2.4. Octopus calculates the U's and the bands, and Quantum ESPRESSO checks the gap with the same U's. Our own scripts read the gaps from them."}, "notes": ["Octopus calculated a U, less its J, for each shell below, from its own orbitals and occupations by ACBN0, self-consistently in PBEsol, without spin or spin–orbit coupling and with no atom moved.", "Hubbard U: Fe 3d 5.45 and S 3p 3.88 eV. No other shell gets one. A state counts towards a U by its share on that shell, so the U is smaller, often by half, where the shell's band mixes with another.", "The band edges were sought on the k-mesh, and at the ground state's own edges and nearest valleys."], "values": {"band_gap_by_ACBN0_in_eV": 1.79, "mean_U_of_the_most_electronegative_anion's_p_shell_by_ACBN0_in_eV": 3.9}, "structure": {"cell": {"a": 5.403}, "sites": [["Fe", "4a", 0, 0, 0], ["S", "8c", 0.385, 0.385, 0.385]], "relaxed_in": "r²SCAN", "starting_structure": "a measured one from the Crystallography Open Database"}, "notes_on_the_results": {"notes": ["Band gap: those U's give 1.79 eV (Quantum ESPRESSO, which checks it, gives 1.81 eV). It is direct. In plain PBEsol, on the same structure, the gap is 0.54 eV."]}, "run_times": {"this_calculation": ["Octopus, PBEsol ACBN0 self-consistent DFT+U ground state with a second run without U (12 atoms, 4×4×4 k-mesh, 32×32×32 real-space grid): 18 min on 16 vCPUs (AMD EPYC)."]}}